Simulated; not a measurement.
{"material": "amorphous La₂Si₂O₇", "nominal_atomic_percent": {"La": 18.18, "O": 63.64, "Si": 18.18}, "how_its_cells_were_made": "The learned potential PET-MAD-S 1.6 cooled 6 melts of about 99 atoms (starting temperature 3800 to 4200 K) at 85 to 92 K/ps, with its pressure corrected to DFT's, to 45% of their starting temperature, and then to 300 K in a few ps. VASP, in r²SCAN+rVV10 without spin, then relaxed each glass's atoms and volume at 0 K. Springs kept the hot anions from pairing. So fast a quench leaves more disorder than a real glass has, and the composition may really crystallise or unmix.", "cell": "Number 4 of 6. One cell's values scatter about the glass's.", "atoms_in_the_cell": {"La": 18, "O": 63, "Si": 18}, "structure": {"method": "A learned potential's quench, last relaxed in r²SCAN+rVV10 by our DFT code.", "cubic_cell_side_angstrom": 11.263, "positions_angstrom": {"La": [[4.88, 1.14, 10.44], [3.5, 1.5, 2.57], [9.28, 0.42, 10.77], [1.45, 9.64, 5.2], [8.52, 7.31, 1.45], [4.49, 8.09, 1.83], [8.66, 8.85, 5.06], [3.77, 7.14, 9.33], [1.18, 9.48, 1.32], [6.4, 10.28, 7.6], [11.11, 1.39, 7.75], [5.11, 4.86, 4.49], [7.51, 6.71, 8.04], [1.59, 5.84, 3.31], [3.37, 1.97, 7.01], [1.2, 3.45, 10.66], [7.9, 1.61, 4.8], [11.21, 5.65, 7.37]], "O": [[4.62, 10.57, 2.93], [6.79, 10.68, 10.16], [11.25, 4.94, 4.89], [10.27, 4.51, 2.49], [9.29, 5.14, 8.72], [7.08, 1.22, 7.16], [2.36, 8.26, 2.77], [6.57, 10.8, 4.94], [2.65, 1.67, 9.57], [8.48, 9.04, 7.55], [8.62, 9.26, 2.64], [10.42, 2.69, 0.48], [4.97, 2.83, 8.94], [7.23, 3.74, 7.91], [6.01, 8.37, 9.21], [3.62, 3.41, 0.66], [1.62, 7.28, 5.56], [4.34, 9.48, 5.32], [10.17, 10.48, 8.93], [5.99, 1.72, 1.1], [1.94, 3.02, 3.4], [11.21, 5.86, 10.23], [3.09, 8.79, 7.81], [8.75, 4.18, 4.6], [1.91, 11.12, 7.19], [10.61, 9.78, 6.37], [11.06, 9.38, 3.49], [5.96, 4.42, 1.45], [1.42, 5.35, 0.94], [0.32, 1.0, 10.26], [4.29, 6.96, 6.24], [8.18, 3.0, 1.87], [6.09, 2.77, 3.49], [4.52, 9.5, 11.05], [2.38, 5.91, 7.74], [5.38, 7.42, 3.91], [4.4, 6.1, 0.12], [9.2, 6.53, 6.12], [3.82, 5.42, 2.51], [1.45, 0.5, 3.72], [9.29, 0.01, 4.01], [4.22, 0.87, 5.0], [4.92, 3.67, 6.55], [10.99, 7.44, 1.15], [6.69, 8.46, 0.61], [6.51, 8.29, 6.19], [0.6, 3.45, 8.49], [1.89, 7.69, 10.97], [10.39, 10.84, 1.42], [6.88, 5.54, 5.76], [10.66, 2.42, 4.04], [5.45, 5.51, 8.51], [9.25, 2.41, 6.66], [2.44, 0.47, 0.63], [9.06, 4.95, 0.26], [2.11, 10.33, 9.71], [8.78, 1.92, 9.17], [8.71, 7.12, 10.3], [1.26, 2.1, 5.87], [8.29, 6.67, 3.73], [2.9, 5.11, 5.19], [4.26, 11.17, 8.27], [10.77, 7.83, 8.18]], "Si": [[1.02, 1.98, 4.27], [5.61, 3.99, 8.0], [8.08, 2.36, 7.8], [6.54, 2.97, 1.93], [4.35, 4.8, 1.07], [5.15, 8.03, 5.37], [8.29, 5.73, 5.04], [2.85, 10.29, 8.23], [1.83, 0.52, 10.38], [10.29, 4.0, 4.06], [10.1, 9.24, 7.87], [2.77, 6.34, 6.24], [6.06, 9.25, 10.61], [9.51, 3.73, 1.25], [9.86, 10.3, 2.85], [9.55, 5.77, 10.15], [0.77, 6.63, 0.2], [4.99, 10.79, 4.49]]}}, "density": {"method": "The volume that VASP's r²SCAN+rVV10 gave after the learned potential's quench.", "known_error": "It was 4% from the measured density (root mean square) in 45 oxide glasses and dense films.", "g_per_cm3": 4.67}, "thermal_conductivity": {"method": "Calculated by the harmonic theory of Allen and Feldman, in r²SCAN+rVV10 without spin, by our plane-wave PAW DFT code. That relaxed the cell's atoms again at its volume, to 0.003 eV/Å, and found its force constants by perturbation theory, at 500 eV and Γ. They were interpolated to 4×4×4 wavevectors, with the long-ranged forces of the Born charges. A mode's diffusivity sums its couplings to the others by the heat flux, and we gave that sum's delta function a Gaussian's standard deviation of 1.1 meV, which is four spacings of the lower half of the modes. The modes have Bose–Einstein statistics, and the structure is frozen at every temperature. Anharmonicity, the long free paths of sound waves, any electrons' heat and a film's interfaces are left out.", "known_error": "It usually reads low, and it failed its check on films. For about 55 bulk oxide glasses at room temperature, it gave a median 0.8 of the measured value, and 0.65 to 1.1 for eight in ten. About a quarter of those were measured as diffusivities, which we multiplied by our own heat capacities. For 19 oxide and nitride films the median was 0.8 too, but that range was 0.5 to 1.6, and it predicted the changes between one laboratory's films no better than assuming none. In–Zn and In–Ga–Zn oxides read 0.45 to 0.75, and no oxide of Hf or Zr could be checked. Other temperatures are nearly unchecked, and the cold values can be much lower still, as Si₃N₄'s was at 100 K.", "cautions": ["Some of these results are doubtful; see the notes after them."], "at_300_k_w_per_m_k": 0.608, "along_x_y_and_z_at_300_k_w_per_m_k": [0.608, 0.6, 0.617], "by_temperature_w_per_m_k": {"100 K": 0.362, "150 K": 0.461, "200 K": 0.527, "250 K": 0.574, "300 K": 0.608, "400 K": 0.655, "500 K": 0.683, "600 K": 0.702}, "notes_on_the_results": {"cautions": ["In this cell, some interpolated modes away from Γ are imaginary, and are left out."]}}, "dielectric_response": {"method": "Perturbation theory in r²SCAN+rVV10 by our DFT code, on a shifted 2×2×2 mesh, with the ions' part from the harmonic modes at Γ. One soft mode can dominate that part in a cell.", "known_error": "These weren't themselves checked against measurements. In 356 oxide cells both constants were a median 2% above those of a method in VASP, whose static constant erred by about 25% against measured oxides. That one was 1.6 to 1.8 times too high for five of nine films with much La or Zr, and only 0.4 to 0.6 of the four highest measured constants, those of Nb₂O₅, SrTa₂O₆, LaLuO₃ and a bismuth borate.", "electronic_dielectric_constant": 3.28, "static_dielectric_constant": 13.9, "mean_born_charges_e": {"La": 4.03, "O": -2.06, "Si": 3.17}}, "run_times": ["r²SCAN+rVV10 relaxation, perturbation theory with a field and Allen–Feldman sums in our DFT code (99 atoms): 540 s on 16 vCPUs (AMD EPYC)."]}